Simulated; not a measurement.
{"formula": "MoAl5", "space_group": "P321", "property": "plasma frequency and Fermi velocity", "method": {"name": "r²SCAN", "program": "The DFT code and BoltzTraP2 26.3.1", "known_error": "In our tests on 28 metals, its plasma frequencies missed the measured ones by 13% in the median and were mostly too high, most of all in the magnets Fe and FeSn, at 1.7 and 2.6 times the measured."}, "notes": ["BoltzTraP2 interpolated the bands from 553 irreducible k-points. The sums over the Fermi surface are at 300 K, without spin–orbit coupling. The plasma frequency is Drude's, unscreened. All electrons are taken to have one mean free path λ, which isn't calculated. Correlations that make electrons heavier are left out."], "structure": {"cell": {"a": 4.89, "c": 43.873}, "sites": [["Mo", "2c", 0, 0, 0.1497], ["Mo", "2c", 0, 0, 0.351], ["Mo", "2d", "1/3", "2/3", 0.0496], ["Mo", "2d", "1/3", "2/3", 0.2508], ["Mo", "2d", "1/3", "2/3", 0.5496], ["Al", "2c", 0, 0, 0.0487], ["Al", "2c", 0, 0, 0.2502], ["Al", "2c", 0, 0, 0.4515], ["Al", "2d", "1/3", "2/3", 0.1502], ["Al", "2d", "1/3", "2/3", 0.3516], ["Al", "2d", "1/3", "2/3", 0.4487], ["Al", "2d", "1/3", "2/3", 0.6511], ["Al", "2d", "1/3", "2/3", 0.7498], ["Al", "2d", "1/3", "2/3", 0.8499], ["Al", "2d", "1/3", "2/3", 0.9486], ["Al", "3e", 0.6587, 0, 0], ["Al", "3f", 0.3421, 0, 0.5], ["Al", "6g", -0.0069, 0.3252, 0.6996], ["Al", "6g", -0.0076, 0.3264, 0.9001], ["Al", "6g", 0.0056, 0.6721, 0.2002], ["Al", "6g", -0.0092, 0.6661, 0.4004]], "relaxed_in": "r²SCAN", "starting_structure": "a measured one from the Crystallography Open Database"}, "values": {"plasma_frequency_eV": 3.06, "rms_fermi_velocity_1e5_m_per_s": 5.09, "resistivity_times_mean_free_path_1e-16_ohm_m2": 29.2, "lowest_plasma_frequency_eV": 2.31, "highest_plasma_frequency_eV": 3.38, "resistivity_times_mean_free_path_along_best_axis_1e-16_ohm_m2": 23.6, "resistivity_times_mean_free_path_along_worst_axis_1e-16_ohm_m2": 54.8}, "ground_state": {"method": "r²SCAN", "program": "dft", "energy_above_hull_meV_per_atom": 0, "magnetic_order": "none"}, "notes_on_the_results": {"notes": ["The plasma frequency is 3.38 eV in the ab plane and 2.31 along c, with a root mean square of 3.06.", "The resistivity times λ is 23.6 × 10⁻¹⁶ Ω m² in the ab plane and 54.8 along c, with a harmonic mean of 29.2."]}, "run_times": {"this_property": ["r²SCAN single point with band energies, 10 runs (60 atoms, 64 k-points): from 32 s (bands at 19 k-points) to 5.3 min (bands at 320 k-points) on 16 vCPUs (AMD EPYC), summing to 31 min.", "BoltzTraP2, band interpolation and Boltzmann transport, 5 runs (60 atoms, 19 bands): from 4 s (19 irreducible k-points) to 5 s (553 irreducible k-points) on 4 vCPUs (AMD EPYC), summing to 22 s.", "Together these used 8.4 vCPU-hours."]}}